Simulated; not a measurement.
{"formula": "BaTaAsO6", "space_group": "P312", "property": "spin–orbit splittings at the band edges", "method": {"name": "r²SCAN with spin–orbit coupling", "program": "dft", "known_error": "In our tests on 11 semiconductors with no atom heavier than tellurium, r²SCAN's split-off energies were typically 5% under the measured ones (in Carrier and Wei, arXiv:cond-mat/0403409), while its gaps are usually too narrow, and its spin splittings have had only one test against measurement (Sakano et al., arXiv:1205.3005)."}, "notes": ["The bands, and so the gap, were made self-consistent with spin–orbit coupling, with no atom moved.", "Coordinates of k are in the reciprocal axes of the conventional cell.", "The remaining notes are on the crystal's structure and ground state.", "In a wide-gap oxide of Ti, V, Nb, Ta, Mo or W, the gap in r²SCAN is typically 0 to 15% below the measured edge of absorption, by our tests."], "caution": "Some of these results are doubtful; see the notes after them.", "values": {"r²SCAN_gap_without_the_coupling_eV": 3.0, "r²SCAN_gap_with_the_coupling_eV": 2.98, "valence_top_at": "near k = (0.04, 0, 0)", "conduction_bottom_at": "Γ", "valence_spin_splitting_meV": 21, "valence_spin_splitting_coefficient_α_eV_Å": 0.18, "conduction_spin_splitting_meV": 0, "conduction_spin_splitting_coefficient_α_eV_Å": 0.06}, "structure": {"cell": {"a": 5.161, "c": 5.735}, "sites": [["Ba", "1a", 0, 0, 0], ["Ta", "1d", "1/3", "2/3", 0.5], ["As", "1f", "2/3", "1/3", 0.5], ["O", "6l", 0.4017, 0.0203, 0.3137]], "relaxed_in": "r²SCAN", "starting_structure": "a calculated one from the Alexandria database"}, "ground_state": {"method": "r²SCAN", "program": "dft", "energy_above_hull_meV_per_atom": 70, "magnetic_order": "none"}, "notes_on_the_results": {"notes": ["Without the coupling, the valence edge at Γ has three levels within 312 meV. With it, the second pair of levels there lies 278 meV lower than the first, and the third 410 meV lower. The closest fit to one threefold level has a split-off energy of 175 meV. That doesn't count as a value, since levels so far apart may be unrelated, and fit by chance.", "Without the coupling, the conduction edge isn't a threefold level that lies clear of the other bands, so it gets no split-off energy.", "Spins at the valence edge: the band's two branches lie 21 meV apart. The edge lies 0.059 Å⁻¹ from Γ, where time reversal makes them meet, and 3.4 meV higher than the band there. Near Γ they part by 2αk, with a linear coefficient α of 0.18 eV Å across [0 0 1] and next to nothing along it. The spins point towards the point or away from it, in a radial pattern, one way where k lies along [0 0 1] and the other way where it lies across that. Their component along any one axis makes up at most 50% of their squared length, with each direction of k weighted by its splitting squared. Rashba's pattern makes up 0% of the spins' squared length, with the same weights.", "Spins at the conduction edge: the band's two branches lie within 1 meV of each other. Near Γ they part by 2αk, with a linear coefficient α of 0.06 eV Å across [0 0 1] and next to nothing along it. The spins point towards the point or away from it, in a radial pattern. Their component along any one axis makes up at most 50% of their squared length, with each direction of k weighted by its splitting squared. Rashba's pattern makes up 0% of the spins' squared length, with the same weights."]}, "run_times": {"this_property": ["r²SCAN+SOC single point with band energies (9 atoms, 81 k-points, with a search for the band edges over many further k-points): 21 s on 16 vCPUs (AMD EPYC)."]}}